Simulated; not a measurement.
{"formula": "Sc2N", "space_group": "R-3m", "property": "Bader charges", "method": {"name": "r²SCAN, with Bader's analysis of the density", "program": "our DFT code", "known_error": "In our tests on over 100 crystals, our DFT code's and VASP's mean charges of an element differed by 0.01 e in the median, and by about 0.3 e at most, in perchlorates, where our DFT code's match a calculation with all the electrons."}, "notes": ["A Bader charge is not an oxidation state: in a salt it's usually smaller, and in an alloy it also counts how the atoms share the space.", "Our own script averages the atoms' charges, and gives any maximum of the density on a bond between two like atoms of a non-metal or metalloid to those atoms.", "Electrons between the atoms, as in an electride, count as an atom's unless the density has a maximum there."], "caution": "Some of these results are doubtful; see the notes after them.", "values": {"mean_charges_e": {"Sc": null, "N": -2.08}, "mean_basin_volumes_Å3": {"Sc": 15.4, "N": 15.2}, "electrons_outside_the_atoms_per_formula_unit": null}, "structure": {"cell": {"a": 3.22, "c": 32.254}, "sites": [["Sc", "6c", 0, 0, 0.1287], ["Sc", "6c", 0, 0, 0.2956], ["N", "3a", 0, 0, 0], ["N", "3b", 0, 0, 0.5]], "relaxed_in": "r²SCAN", "starting_structure": "a calculated one from the Alexandria database"}, "ground_state": {"method": "r²SCAN", "program": "our DFT code", "energy_above_hull_meV_per_atom": 53, "magnetic_order": "ferrimagnetic", "kind_of_order_is_decided_in_this_method": false}, "notes_on_the_results": {"notes": ["The density has maxima away from the nuclei, whose 0.24 electrons per formula unit belong to no atom.", "Some are so faint that a small change of the density could remove them. Sc has +1.16 e with them and about +1.04 without, so its charge is not settled.", "The basins leave out 5% of the cell, where the density is under 0.001 electrons per bohr³ or belongs to no atom.", "The remaining notes are on the crystal's structure and ground state.", "DFT often gives a metal weak moments that the real one lacks, so this one's may not be real."]}, "run_times": {"this_property": ["Our DFT code, r²SCAN single point with Bader charges, 2 runs (6 atoms, 1,024 k-points, spin-polarised): 38 to 62 s each on 4 vCPUs (AMD EPYC)."]}}